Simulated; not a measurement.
{"formula": "SrPdAu4", "space_group": "F-43m", "property": "optical response and colour of a metal", "method": {"name": "r²SCAN", "program": "dft", "known_error": "In our tests on 21 metals, its reflectance near 633 nm missed the measured one by 4 percentage points in the median, but by 19 to 28 in copper, TiN and AuAl₂, and in an earlier test by 38 in VN."}, "notes": ["The spectrum is that of independent particles, without local fields or spin–orbit coupling. The free electrons' damping isn't calculated, but taken as 0.1 eV. The transitions between bands are smeared by 0.1 eV, and their lifetimes, which would smooth peaks and dips, are left out.", "A reflectance is a flat surface's at normal incidence, and the colour is that of its mirror reflection in daylight. They and ε are means over polarisations. The film is free-standing and has that mean ε, and the sunlight is AM1.5G. The sphere is far smaller than the wavelength, and a value for a range is a mean over photon energy. The dip is the lowest clear local minimum from 390 to 750 nm, and its place is only rough.", "r²SCAN puts the filled d bands of Au too high, so any transitions from them begin too low, in a true metal by some tenths of an eV.", "The lowest plasmon is taken as the first energy at which ε₁ rises through zero with an ε₂ under 2, or under 5 if that zero is sharp. The strongest peak of energy loss can lie far higher. Over 8 eV ε₁ often grazes zero, so the plasmon can be many eV wide, and another zero could have counted. Its energy hasn't been tested against measurement."], "values": {"unscreened_plasma_energy_of_free_electrons_eV": 4.49, "lowest_plasmon_eV": 23.02, "interband_onset_eV": 0.61, "reflectance_percent": {"450 nm": 49, "550 nm": 54, "633 nm": 66, "650 nm": 68}, "permittivity_at_633_nm": {"ε1": -10, "ε2": 13}, "dip_in_reflectance": {"wavelength_nm": 460, "reflectance_percent": 48}, "interband_ε2": {"0.5 eV": 0.07, "0.75 eV": 9.8, "1 eV": 67, "1.25 eV": 59, "1.5 eV": 29, "2 eV": 12, "3 eV": 11, "5 eV": 4.8}, "plasmonic_quality_−ε1/ε2_at_633_nm": 0.79, "colour_CIELAB": {"L*": 80, "a*": 7, "b*": 6, "C*": 9}, "sunlight_absorbed_by_an_opaque_piece_percent": 36, "daylight_through_a_10_nm_film_percent": 36, "absorption_of_a_small_sphere_in_water_um2_per_um3": {"400 to 700 nm": 22, "700 to 1350 nm": 3.3}, "mean_interband_ε2_from_800_to_2500_nm": 37}, "structure": {"cell": {"a": 7.837}, "sites": [["Sr", "4a", 0, 0, 0], ["Pd", "4c", 0.25, 0.25, 0.25], ["Au", "16e", 0.6244, 0.6244, 0.6244]], "relaxed_in": "r²SCAN", "starting_structure": "a calculated one from the Alexandria database"}, "ground_state": {"method": "r²SCAN", "program": "dft", "energy_above_hull_meV_per_atom": 98, "magnetic_order": "none"}, "notes_on_the_results": {"notes": ["The mean ε₁ first rises through zero at 0.63 eV, but with an ε₂ of 9.4 that is too damped to count as a plasmon. The lowest zero that is sharp, or has little loss, is the plasmon at 23.02 eV.", "Up to 8 eV, the mean ε₂ of the transitions between bands has local peaks of 75 at 1.1 eV and 6.3 at 4.5 eV. It first reaches 1 at 0.61 eV. A clear window, in which it stays under 1 just above the plasmon, is looked for only where the plasmon lies under 5 eV.", "Between 0.5 and 5 eV, a small sphere of it in water absorbs with its most prominent peak at 3.76 eV, where its cross-section for each volume is 72 μm² per μm³ and ε is −1.6 + 4.9i. The sphere's plasmon needs ε₁ near −3.5 and a small ε₂.", "The remaining notes are on the crystal's structure and ground state.", "The crystal lies 98 meV per atom above another structure of this formula, one built by analogy with a form of EuPdCu₄, in space group P-6m2."]}, "run_times": {"this_property": ["r²SCAN single point with independent-particle optics (6 atoms, 8×8×8 k-mesh, 99 bands, k·p interpolation between the k-points): 44 s on 4 vCPUs (Intel Xeon)."]}}